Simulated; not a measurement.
{"formula": "Ca3OTe2", "space_group": "C2/c", "property": "relaxed structure and formation energy", "method": {"name": "r²SCAN+rVV10", "program": "dft"}, "notes": ["A learned potential took the relaxation's first steps, and DFT finished it. No distortion of lower symmetry was looked for, except any that an order of spins or orbitals brings, so the crystal may be unstable against one.", "The values with spin–orbit coupling rest on a further run, with no atom moved. All the others leave it out.", "The hull is built from a list of measured and predicted phases of these elements, in the same method. Most of those were relaxed by a learned potential and then loosely by DFT, which in a few left the potential's cell as it was.", "A label such as Ca1 counts that element's sites, in the structure's order.", "The formation energy is relative to fcc Ca, O₂ molecules and trigonal Te.", "Our list of phases has no other structure of this formula, so none was compared.", "The gap in r²SCAN+rVV10 is typically 20 to 30% too narrow, by our tests.", "With spin–orbit coupling a gap in r²SCAN+rVV10 is usually too narrow, so it needn't be nearer the real one than the gap without."], "caution": "Some of these results are doubtful; see the notes after them.", "structure": {"cell": {"a": 6.601, "b": 13.283, "c": 14.732, "beta": 93.38}, "sites": [["Ca", "4e", 0, 0.0005, 0.25], ["Ca", "4e", 0, 0.4124, 0.25], ["Ca", "8f", 0.2011, 0.3377, 0.8645], ["Ca", "8f", 0.2412, 0.0932, 0.5425], ["O", "8f", 0.229, 0.4998, 0.8338], ["Te", "8f", 0.2226, 0.2023, 0.3472], ["Te", "8f", 0.2419, 0.1057, 0.9262]], "relaxed_in": "r²SCAN+rVV10", "before_relaxation": {"source": "a calculated one from the Alexandria database", "space_group": "C2/c", "cell": {"a": 6.687, "b": 13.409, "c": 14.845, "beta": 93.36}, "sites": [["Ca", "4e", 0, 0.0015, 0.25], ["Ca", "4e", 0, 0.4129, 0.25], ["Ca", "8f", 0.1985, 0.3379, 0.8646], ["Ca", "8f", 0.2388, 0.0929, 0.5428], ["O", "8f", 0.2292, 0.4997, 0.8336], ["Te", "8f", 0.222, 0.2027, 0.3472], ["Te", "8f", 0.2419, 0.1059, 0.926]]}}, "values": {"formation_energy_eV_per_atom": -2.317, "energy_above_hull_meV_per_atom": 61, "cohesive_energy_eV_per_atom": 4.73, "band_gap_eV": 2.73, "gap_is_direct": true, "least_direct_gap_eV": 2.73, "density_g_per_cm3": 4.03, "volume_Å3_per_atom": 26.86, "magnetic_order": "none", "formation_energy_with_spin_orbit_eV_per_atom": -2.311, "band_gap_with_spin_orbit_eV": 2.51, "least_direct_gap_with_spin_orbit_eV": 2.51, "dimensions_of_bonding": 3, "is_polar": false, "nearest_neighbours_Å": {"Ca–O": 2.2, "Ca–Te": 3.15}, "neighbours": {"Ca1": "2 O at 2.23 Å (180° apart) and 4 Te (2 at 3.28 and 2 at 3.34 Å)", "Ca2": "2 O at 2.22 Å (117° apart), 4 Te (2 at 3.20 and 2 at 3.43 Å) and 4 Ca (2 at 3.41 and 2 at 3.50 Å) [CaO₂Te₄ octahedron, uneven bonds, angles 71 to 117°]", "Ca3 and Ca4": "1 O at 2.20 to 2.21 Å, 5 Te at 3.15 to 3.51 Å and 1 Ca at 3.41 to 3.43 Å [CaOTe₅ octahedron, uneven bonds, angles 72 to 104°]", "O": "4 Ca at 2.20 to 2.23 Å", "Te1": "7 Ca at 3.17 to 3.51 Å", "Te2": "7 Ca at 3.15 to 3.42 Å"}, "lowest_mixture_of_other_formulas": [{"formula": "CaTe", "space_group": "Fm-3m", "share_of_atoms": 0.667, "formation_energy_eV_per_atom": -1.927, "structure_is_from": "the Materials Project"}, {"formula": "CaO", "space_group": "Fm-3m", "share_of_atoms": 0.333, "formation_energy_eV_per_atom": -3.28, "structure_is_from": "the Materials Project"}], "energy_above_that_mixture_meV_per_atom": 61}, "notes_on_the_results": {"notes": ["Through its 1 to 2 O and 4 to 5 Te, each Ca shares faces with 1 to 4 Ca, edges with 3 to 10 Ca, and corners with 10 to 12 Ca (Ca–Te/O–Ca 99 to 163°).", "The relaxed crystal is itself among the listed phases, one from Alexandria.", "No moments survive from a start with parallel spins.", "The band gap is direct, at Γ.", "Its band edges weren't searched for again with spin–orbit coupling, so its gap with that may be too wide."], "on_the_method": {"known_error": "On compounds with a large volume per atom in our tests, it missed measured formation enthalpies by 0.06 eV per atom and volumes by 1.7% on average. Its competing phases and elements may have used any of our builds. Put on one zero, their energies agreed within 0.13 meV per atom in nine of ten, but about one magnetic run in fifty ended in another state."}}, "run_times": {"relaxation_and_ground_state": ["The learned potential PET-MAD, first guess at the structure, which DFT may not use (24 atoms): 10 s on 4 vCPUs (Intel Xeon).", "r²SCAN+rVV10 single point, 2 runs (24 atoms): 12 s (16 k-points, spin-polarised) and 18 s (75 k-points) on 16 vCPUs (AMD EPYC).", "r²SCAN+rVV10 single point (24 atoms, 12 k-points): 19 s on 4 vCPUs (AMD EPYC).", "r²SCAN+rVV10 relaxation (24 atoms, 16 k-points, 4 steps): 15 s on 16 vCPUs (AMD EPYC).", "r²SCAN+rVV10 single point with band energies, 2 runs (24 atoms, 16 k-points): 11 s (bands at 13 k-points) and 22 s (bands at 34 k-points) on 16 vCPUs (AMD EPYC).", "r²SCAN+rVV10+SOC single point with band energies (24 atoms, 12 k-points, bands at 9 k-points): 26 s on 16 vCPUs (AMD EPYC).", "Together these used 30 vCPU-minutes."]}}